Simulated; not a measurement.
{"series": "Defects between the atoms in InP, at a charge of −1, as scatterers of heat", "what_changes": "the guest", "about": "These values are gathered from the members' own records, and the series may have further members that aren't given here. A pair of members is compared in the methods that have both. The methods disagree on it if two put it in opposite orders, each by more than any stated margin, and it's otherwise too close to tell if one is within that margin. Signs are counted likewise. A percentage is null where the mean size is within the margin. Agreement between methods doesn't show that they're right.", "quantities": [{"quantity": "the thermal resistivity that 1e20 defects per cm³ add at 300 K, in m K/kW", "methods_and_checks": ["Each value is from VASP's force constants in that method, our T-matrix for one defect, and phono3py's Boltzmann equation, with our own sum over the three lowest branches. HSE06 and PBEsol take part of their force constants from r²SCAN, so the three aren't independent. Scattering by free carriers is left out, and for dopants that give them the measured added resistivity is typically four times r²SCAN's. For other impurities r²SCAN's is typically off by a factor of 1.6, either way. Both missed our pass mark of 1.5. Defects nearly always lower the conductivity, so the tally of signs says little here."], "members": [{"member": "H", "note": "It's rough in r²SCAN, for a reason that its own record gives.", "r²SCAN": 38.3}, {"member": "F", "r²SCAN": 12.5, "HSE06": 11.3, "PBEsol": 13.1}]}, {"quantity": "the fall in the conductivity, as a mean over directions, at 300 K with 1e20 defects per cm³, in per cent", "methods_and_checks": ["Each value is from VASP's force constants in that method, our T-matrix for one defect, and phono3py's Boltzmann equation, with our own sum over the three lowest branches. HSE06 and PBEsol take part of their force constants from r²SCAN, so the three aren't independent. Scattering by free carriers is left out, and for dopants that give them the measured added resistivity is typically four times r²SCAN's. For other impurities r²SCAN's is typically off by a factor of 1.6, either way. Both missed our pass mark of 1.5. Defects nearly always lower the conductivity, so the tally of signs says little here."], "members": [{"member": "H", "note": "It's rough in r²SCAN, for a reason that its own record gives.", "r²SCAN": 70.8}, {"member": "F", "r²SCAN": 44.2, "HSE06": 44.3, "PBEsol": 40.8}]}]}